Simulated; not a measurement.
{"formula": "Sr2CaSe3", "space_group": "Immm", "property": "band gap", "method": {"name": "HSE06, without phonons or spin–orbit coupling, but for the values that name the coupling", "program": "dft", "known_error": "In our tests on 150 semiconductors to which it gave 1 to 4 eV, HSE06 missed the measured gap by 0.3 eV on average, and was up to about 1 eV too narrow in ionic ones."}, "notes": ["HSE06's band edges were sought on its k-mesh, at points where the ground state's bands lie at or near their edges, and where its own levels pointed to a narrower gap. So a place that symmetry doesn't fix is usually taken from those bands, and is only rough.", "The change that spin–orbit coupling makes to the gap is from HSE06 made self-consistent with it.", "In our tests on 16 gaps under 4 eV, HSE06 with the coupling was 0.2 eV narrower than measured on average, and it can be 1 eV narrower in an ionic crystal.", "Coordinates of k are in the reciprocal axes of the conventional cell."], "values": {"band_gap_eV": 3.02, "gap_type": "indirect", "valence_top_at": "Γ", "conduction_bottom_at": "zone-boundary point k = (0, 0, 1)", "least_direct_gap_eV": 3.58, "least_direct_gap_at": "near k = (0, 0, 0.83)", "band_gap_with_spin_orbit_eV": 2.88, "least_direct_gap_with_spin_orbit_eV": 3.51}, "structure": {"cell": {"a": 4.332, "b": 6.15, "c": 13.011}, "sites": [["Sr", "4i", 0, 0, 0.3326], ["Ca", "2a", 0, 0, 0], ["Se", "2d", 0.5, 0, 0.5], ["Se", "4j", 0.5, 0, 0.1593]], "relaxed_in": "r²SCAN+rVV10", "starting_structure": "a calculated one from the Alexandria database"}, "ground_state": {"method": "r²SCAN+rVV10", "program": "dft", "energy_above_hull_meV_per_atom": 14, "band_gap_eV": 2.54, "magnetic_order": "none"}, "run_times": {"this_property": ["HSE06 single point with band energies (6 atoms, 48 k-points, bands at 4 k-points): 12 s on 16 vCPUs (AMD EPYC).", "r²SCAN+SOC single point with band energies (6 atoms, 48 k-points, with a search for the band edges over many further k-points): 13 s on 16 vCPUs (AMD EPYC).", "HSE06+SOC single point with band energies, 2 runs (6 atoms, 48 k-points, bands at 1 k-point): 85 to 95 s each on 16 vCPUs (AMD EPYC).", "r²SCAN single point, 2 runs (6 atoms): 5 s (48 k-points) and 9 s (240 k-points) on 4 vCPUs (AMD EPYC).", "r²SCAN single point with band energies, 3 runs (6 atoms, 48 k-points): from 6 s (bands at 8 k-points) to 12 s (bands at 78 k-points) on 4 vCPUs (AMD EPYC), summing to 26 s.", "Together these used 57 vCPU-minutes."]}}